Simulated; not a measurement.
{"formula": "GaVO3", "space_group": "Cmcm", "property": "magnetic ground state among collinear orders", "method": {"name": "r²SCAN+U (U = 1 eV on V)", "program": "dft", "known_error": "On oxides and halides with a U in our tests, it told rightly whether a magnet has a net moment or is an antiferromagnet in 158 of 184, missed measured ordered moments by 0.3 μB on average, and gave an order to 10 of 11 that really have none. Its competing phases and elements may have used one too. Put on one zero, their energies agreed within 0.13 meV per atom in nine of ten, but about one magnetic run in fifty ended in another state."}, "notes": ["The moments are spins alone, and a site's is that within a sphere whose radius is about 0.4 of its atom's shortest bond.", "In our tests on oxides, the gap in r²SCAN with a U missed measured ones by 0.5 eV on average, and was about as often too wide as too narrow."], "caution": "Some of these results are doubtful; see the notes after them.", "structure": {"cell": {"a": 3.088, "b": 12.163, "c": 5.375}, "sites": [["Ga", "4c", 0, 0.0618, 0.25], ["V", "4c", 0, 0.3102, 0.25], ["O", "4c", 0, 0.4791, 0.25], ["O", "8f", 0, 0.169, 0.0056]], "relaxed_in": "r²SCAN+U (U = 1 eV on V)", "starting_structure": "a calculated one from the Alexandria database"}, "values": {"magnetic_order": "antiferromagnetic", "kind_of_order_is_decided_in_this_method": true, "net_moment_μB_per_formula_unit": 0.0, "site_moments_μB": {"V": [1.58, -1.58]}, "list_of_orders": [{"order": "the ground state's order (spins opposed in all of the V–V pairs at 3.12 Å, half at 3.44 Å, half at 5.30 Å, none at 6.24 Å and half at 6.26 Å)", "energy_meV_per_magnetic_atom": -38}, {"order": "spins opposed in all of the V–V pairs at 3.12 Å, half at 3.44 Å, all at 5.30 Å, none at 6.24 Å and half at 6.26 Å", "energy_meV_per_magnetic_atom": -37}, {"order": "spins opposed in all of the V–V pairs at 3.12 Å, half at 3.44 Å, none at 5.30 Å, none at 6.24 Å and half at 6.26 Å", "energy_meV_per_magnetic_atom": -37}, {"order": "spins opposed in none of the V–V pairs at 3.12 Å, none at 3.44 Å, all at 5.30 Å, none at 6.24 Å and all at 6.26 Å", "energy_meV_per_magnetic_atom": -1.1}, {"order": "parallel spins", "energy_meV_per_magnetic_atom": 0}]}, "ground_state": {"method": "r²SCAN+U", "program": "dft", "energy_above_hull_meV_per_atom": 74}, "notes_on_the_results": {"notes": ["By their coarse meshes of k-points, the list's energies can be several meV off.", "The crystal lies 74 meV per atom above another structure of this formula, one from our own calculations in space group C2/c.", "Spins are opposed in all of the V–V pairs at 3.09 Å and in half at 3.43 Å. The spins form alternating (111) layers, 2.6 Å apart.", "This is the lowest state found from ten collinear starts. The list's distances and energies, per V, are from rougher runs with fewer k-points, on the structure relaxed from parallel spins. With the two compared states relaxed and with the full k-points, this state lies 42 meV per V below parallel spins. The list leaves out further states, from +3.4 up.", "The electrons with a U may settle in several states, and this is the lowest that a search found in this cell."]}}